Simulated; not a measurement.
{"formula": "Li4ZrNbTe2O12", "space_group": "P1", "property": "plasma frequency and Fermi velocity", "method": {"name": "r²SCAN", "program": "The DFT code and BoltzTraP2 26.3.1", "known_error": "In our tests on 28 metals, its plasma frequencies missed the measured ones by 13% in the median and were mostly too high, most of all in the magnets Fe and FeSn, at 1.7 and 2.6 times the measured."}, "notes": ["BoltzTraP2 interpolated the bands from 487 irreducible k-points. The sums over the Fermi surface are at 300 K, without spin–orbit coupling. The plasma frequency is Drude's, unscreened. All electrons are taken to have one mean free path λ, which isn't calculated. Correlations that make electrons heavier are left out."], "caution": "The crystal's structure or ground state is in some doubt; see the notes after the results.", "structure": {"cell": {"a": 5.169, "b": 5.514, "c": 7.547, "alpha": 84.92, "beta": 89.97, "gamma": 89.97}, "sites": [["Li", "1a", 0, 0, 0], ["Li", "1a", 0.0028, -0.0168, 0.4913], ["Li", "1a", 0.4966, 0.4826, -0.0101], ["Li", "1a", 0.5031, 0.5048, 0.5007], ["Zr", "1a", 0, 0.5561, 0.2776], ["Nb", "1a", 0.5011, 0.0558, 0.7766], ["Te", "1a", 0.0025, 0.5581, 0.7804], ["Te", "1a", 0.4991, 0.0643, 0.2803], ["O", "1a", 0.1351, 0.5864, 0.0252], ["O", "1a", 0.183, 0.9005, 0.723], ["O", "1a", 0.206, 0.2453, 0.3576], ["O", "1a", 0.3183, 0.7725, 0.356], ["O", "1a", 0.329, 0.3919, 0.7272], ["O", "1a", 0.371, 0.0828, 0.0392], ["O", "1a", 0.6305, 0.0783, 0.5279], ["O", "1a", 0.6628, 0.3756, 0.2242], ["O", "1a", 0.6855, 0.7622, 0.855], ["O", "1a", 0.8094, 0.9012, 0.2253], ["O", "1a", 0.8089, 0.2585, 0.855], ["O", "1a", 0.8688, 0.5856, 0.5361]], "relaxed_in": "r²SCAN", "starting_structure": "a calculated one from the Materials Project"}, "values": {"plasma_frequency_eV": 1.88, "rms_fermi_velocity_1e5_m_per_s": 3.48, "resistivity_times_mean_free_path_1e-16_ohm_m2": 48.9, "lowest_plasma_frequency_eV": 1.78, "highest_plasma_frequency_eV": 2.0, "resistivity_times_mean_free_path_along_best_axis_1e-16_ohm_m2": 44.9, "resistivity_times_mean_free_path_along_worst_axis_1e-16_ohm_m2": 51.8}, "ground_state": {"method": "r²SCAN", "program": "dft", "energy_above_hull_meV_per_atom": 61, "magnetic_order": "none"}, "notes_on_the_results": {"notes": ["The plasma frequency is 2.00 eV at 27° from b, 1.87 at 23° from a and 1.78 at 18° from the normal to the ab plane, with a root mean square of 1.88. On their own k-mesh, these sums have 0.12 states per eV and atom at the Fermi level.", "The resistivity times λ is 44.9 × 10⁻¹⁶ Ω m² at 12° from [1−1−1], 50.6 at 14° from [01−1] and 51.8 at 23° from a, with a harmonic mean of 48.9.", "The remaining notes are on the crystal's structure and ground state.", "The ground state's Fermi level lies about 0.8 eV above a gap of about 2.3 eV, with 1 electron between them for every 20 atoms.", "By the formula's charges, its Te has a partly filled s shell, so in the real crystal those ions may split into two valences and open a gap. In our tests BaBiO₃, SrBiO₃ and BiO₂ were metals with one Bi site, but had gaps in lower forms with two."]}, "run_times": {"this_property": ["r²SCAN single point with band energies, 3 runs (20 atoms, 210 k-points): from 47 s (bands at 176 k-points) to 82 s (bands at 320 k-points) on 16 vCPUs (Intel Xeon), summing to 3.1 min.", "BoltzTraP2, band interpolation and Boltzmann transport, 2 runs (20 atoms, 2 bands): 2 s (176 irreducible k-points) and 2 s (487 irreducible k-points) on 4 vCPUs (AMD EPYC).", "Together these used 50 vCPU-minutes."]}}